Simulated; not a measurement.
{"formula": "HfTiIrPd", "space_group": "F-43m", "property": "relaxed structure and formation energy", "method": {"name": "r²SCAN", "program": "dft", "known_error": "On alloys and other crystals with few anions or none in our tests, it missed measured formation enthalpies by 0.05 eV per atom and volumes by 1.5% on average. Its competing phases and elements may have used any of our builds. Put on one zero, their energies agreed within 0.13 meV per atom in nine of ten, but about one magnetic run in fifty ended in another state."}, "notes": ["A learned potential took the relaxation's first steps, and DFT finished it. No distortion of lower symmetry was looked for, except any that an order of spins or orbitals brings, so the crystal may be unstable against one.", "The values with spin–orbit coupling rest on a further run, with no atom moved. All the others leave it out.", "The hull is built from a list of measured and predicted phases of these elements, in the same method. Most of those were relaxed by a learned potential and then loosely by DFT, which in a few left the potential's cell as it was.", "In our tests the cohesive energies of 22 transition metals missed by 0.4 eV per atom on average, and a compound carries its elements' errors in proportion.", "The states at the Fermi level are averaged over about 0.1 eV.", "Our list of phases has no other structure of this formula, so none was compared."], "caution": "Some of these results are doubtful; see the notes after them.", "values": {"formation_energy_eV_per_atom": -0.759, "energy_above_hull_meV_per_atom": 120, "cohesive_energy_eV_per_atom": 6.33, "band_gap_eV": 0.0, "states_at_fermi_level_per_eV_per_atom": 0.88, "unenhanced_sommerfeld_coefficient_mJ_per_K2_per_mol_of_atoms": 2.08, "density_g_per_cm3": 13.18, "volume_Å3_per_atom": 16.53, "magnetic_order": "none", "formation_energy_with_spin_orbit_eV_per_atom": -0.764, "band_gap_with_spin_orbit_eV": 0.0, "states_at_fermi_level_with_spin_orbit_per_eV_per_atom": 0.86, "dimensions_of_bonding": 3, "is_polar": false, "nearest_neighbours_Å": {"Hf–Ir": 2.78, "Hf–Pd": 2.78, "Ti–Ir": 2.78}, "neighbours": {"Hf": "4 Ir at 2.78 Å, 4 Pd at 2.78 Å and 6 Ti at 3.21 Å", "Ti": "4 Ir at 2.78 Å, 4 Pd at 2.78 Å and 6 Hf at 3.21 Å", "Ir": "4 Ti at 2.78 Å, 4 Hf at 2.78 Å and 6 Pd at 3.21 Å", "Pd": "4 Hf at 2.78 Å, 4 Ti at 2.78 Å and 6 Ir at 3.21 Å"}, "lowest_mixture_of_other_formulas": [{"formula": "Hf3Ti2Ir3", "space_group": "P6_3/mcm", "share_of_atoms": 0.381, "formation_energy_eV_per_atom": -0.902, "structure_is_by_analogy": true}, {"formula": "HfPd3", "space_group": "P6_3/mmc", "share_of_atoms": 0.333, "formation_energy_eV_per_atom": -0.881, "structure_is_from": "the Materials Project"}, {"formula": "Ti2Ir", "space_group": "I4/mmm", "share_of_atoms": 0.214, "formation_energy_eV_per_atom": -0.781, "structure_is_by_analogy": true}, {"formula": "Hf2TiIr3", "space_group": "Immm", "share_of_atoms": 0.071, "formation_energy_eV_per_atom": -1.041, "structure_is_by_analogy": true}], "energy_above_that_mixture_meV_per_atom": 120}, "structure": {"cell": {"a": 6.419}, "sites": [["Hf", "4a", 0, 0, 0], ["Ti", "4b", 0.5, 0.5, 0.5], ["Ir", "4c", 0.25, 0.25, 0.25], ["Pd", "4d", 0.75, 0.75, 0.75]], "relaxed_in": "r²SCAN", "before_relaxation": {"source": "a calculated one from the Alexandria database", "space_group": "F-43m", "cell": {"a": 6.451}, "sites": [["Hf", "4a", 0, 0, 0], ["Ti", "4b", 0.5, 0.5, 0.5], ["Ir", "4c", 0.25, 0.25, 0.25], ["Pd", "4d", 0.75, 0.75, 0.75]]}}, "notes_on_the_results": {"notes": ["In a separate calculation of its elastic constants at 0 K, a strain lowered the structure's energy, so it came out mechanically unstable. These values are for it undistorted.", "The formation energy is relative to hcp Hf, ω-Ti (lower in r²SCAN than its usual form), fcc Ir and fcc Pd (ferromagnetic in r²SCAN, unlike the real metal; the moments lower that metal by about 10 meV per Pd atom).", "Weak moments appear on a coarse mesh of k-points, but not on the finest."]}, "run_times": {"relaxation_and_ground_state": ["The learned potential PET-MAD, first guess at the structure, which DFT may not use (4 atoms): 13 s on 4 vCPUs (Intel Xeon).", "r²SCAN single point, 13 runs: from 4 s (4 atoms, 8×8×8 k-mesh, light settings) to 33 s (8 atoms, 256 k-points, spin-polarised, light settings) on 4 vCPUs, summing to 2.0 min.", "r²SCAN relaxation, 2 runs (4 atoms, 4 steps): 15 s (8×8×8 k-mesh, spin-polarised) and 16 s (15×15×15 k-mesh) on 4 vCPUs.", "r²SCAN relaxation, 2 runs (4 atoms, 15×15×15 k-mesh, spin-polarised, 4 steps): 13 to 14 s each on 16 vCPUs (AMD EPYC).", "r²SCAN single point with band energies (4 atoms, 9×9×9 k-mesh, bands at 132 k-points): 10 s on 4 vCPUs (AMD EPYC).", "r²SCAN single point with density of states (4 atoms, 13×13×13 k-mesh): 10 s on 4 vCPUs (AMD EPYC).", "r²SCAN+SOC single point with density of states (4 atoms, 13×13×13 k-mesh): 14 s on 16 vCPUs (AMD EPYC).", "Together these used 23 vCPU-minutes."]}}